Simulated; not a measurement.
{"formula": "Fr2AgI5", "space_group": "Fmmm", "property": "electric field gradients and quadrupole couplings", "method": {"name": "r²SCAN+rVV10", "program": "dft", "known_error": "In our tests on 74 crystals, 83 quadrupole couplings of various elements lay typically 10% from the measured ones, and within 25% four times in five, though small ones can be far off."}, "notes": ["The gradients are for atoms at rest. Vzz is the tensor's principal value of largest size. A coupling is the size of eQVzz/h, for the isotope's tabulated quadrupole moment Q (Stone, IAEA, INDC(NDS)-0833, 2021). A site's number counts its element's sites in the structure's order.", "Spin–orbit coupling is left out, which can move the gradients at and beside I. In our tests it moved some heavy elements' by next to nothing, and Bi's in Bi₂Se₃ by over half.", "We haven't compared a gradient at Fr with measurement, so the known error doesn't cover it.", "The remaining notes are on the crystal's structure and ground state.", "Nearly all the compounds of Fr from which the hull is built are copies of like elements' compounds, so a missing competing phase is likelier than usual.", "The gap of a halide in r²SCAN+rVV10 is typically 25 to 35% too narrow, by our tests."], "caution": "Some of these results are doubtful; see the notes after them.", "structure": {"cell": {"a": 9.234, "b": 12.352, "c": 13.285}, "sites": [["Fr", "8f", 0.25, 0.25, 0.25], ["Ag", "4a", 0, 0, 0], ["I", "4b", 0, 0, 0.5], ["I", "8h", 0, 0.2589, 0], ["I", "8i", 0, 0, 0.1995]], "relaxed_in": "r²SCAN+rVV10", "starting_structure": "a guess, made by putting other elements into another crystal's structure, with its cell estimated from like compounds, by learned potentials and a fit to DFT's volumes"}, "values": {"sites": {"Fr": {"Vzz_1e21_V_per_m2": -7.54, "asymmetry": 0.89}, "Ag": {"Vzz_1e21_V_per_m2": -15.7, "asymmetry": 0.09}, "I1": {"Vzz_1e21_V_per_m2": 134, "asymmetry": 0.04, "Vzz_axis": "along b (towards a neighbouring I)", "isotope": "127I", "quadrupole_coupling_size_MHz": 2222, "highest_NQR_line_MHz": 667}, "I2": {"Vzz_1e21_V_per_m2": 68.7, "asymmetry": 0.07, "Vzz_axis": "along b (along its bonds to Ag and I)", "isotope": "127I", "quadrupole_coupling_size_MHz": 1143, "highest_NQR_line_MHz": 343}, "I3": {"Vzz_1e21_V_per_m2": 32.1, "asymmetry": 0.1, "Vzz_axis": "along c (towards a neighbouring Ag)", "isotope": "127I", "quadrupole_coupling_size_MHz": 534, "highest_NQR_line_MHz": 160}}}, "ground_state": {"method": "r²SCAN+rVV10", "program": "dft", "energy_above_hull_meV_per_atom": 41, "magnetic_order": "none"}, "notes_on_the_results": {"notes": ["By Löwdin's projections, I1's p orbital along the axis of Vzz holds 1.12 electrons, and the two across it 1.97 each on average; I2's p orbital along the axis of Vzz holds 1.48 electrons, and the two across it 1.95 each on average; I3's p orbital along the axis of Vzz holds 1.71 electrons, and the two across it 1.93 each on average. These counts move charge from anions to cations, so they compare only between sites with like neighbours, and to about 0.03 electron. In our tests such counts followed large changes of a gradient, but not always those of about 10%.", "Where the asymmetry is near 1, Vzz's sign and axis say little.", "The remaining notes are on the crystal's structure and ground state.", "The crystal's relaxation began in space group Fmm2 with 8 atoms in the primitive cell, and ended within 0.03 Å of the higher symmetry of space group Fmmm."]}, "run_times": {"this_property": ["r²SCAN+rVV10 single point with electric field gradients (8 atoms, 105 k-points): 97 s on 4 vCPUs (Intel Xeon).", "r²SCAN+rVV10 single point (8 atoms, 105 k-points): 2.2 min on 4 vCPUs (Intel Xeon).", "Together these used 15 vCPU-minutes."]}}